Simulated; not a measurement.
{"material": "amorphous SiO₂/largely crystalline HfO₂ with an oxide layer of 75% Sn and 25% Y", "family": "dipole layers between amorphous silica and largely crystalline hafnia", "design": {"dopant": "Sn", "codopant": "Y", "share": 25}, "added_cations_1e14_per_cm2": {"Sn": 5.44, "Y": 1.81}, "method": "Learned potentials made this structure. NEP89 quenched the two films, and PET-MAD relaxed them, and then, with every mass set to 25 u, melted the middle of the stack at 5000 K, held it at 3200 K for 4.5 ps, cooled it to 1400 K in 9 ps and then to 100 K, and relaxed it. r²SCAN at 500 eV (PAW, Γ point, dipole correction) then relaxed it for up to 12 steps, towards 0.12 eV/Å. Atoms tagged 0 stayed where the potentials put them, and those tagged 2 moved as one body. The undoped stacks' and crystalline oxides' values were calculated beforehand in the DFT code, with the same PAW files. A threshold shift is the vacuum step of a blank, which is the same stack with a layer of HfO₂, less this stack's.", "check_against_measurements": "This method missed its check: for six elements, differences between mean shifts were 0.32 V off, where 0.25 was allowed and predicting no change gives 0.44. That supports a large change's direction, and not its size. The other quantities are unchecked. No measured shift was compared for Sn. Measured with Y alone, in other stacks: −0.14 V for 0.1 nm of its oxide, and −0.22 V for 0.7 nm (Zheng et al., IEEE Transactions on Electron Devices, 2022).", "limits": "There is no silicon channel, gate metal or fixed charge, and the layer was put at the interface by hand. The potentials have no explicit long-range electrostatics. PET-MAD's energies favour large dipoles more than r²SCAN's do, so it probably exaggerates differences between layers. The slab's free faces can set its gap. The melt's height is fixed by an assumed volume for each oxide, which the added thickness mostly repeats.", "note": "This is one small glass. Its step scatters from glass to glass by 0.6 to 1.2 V, depending on the layer, so only the mean of many is a prediction. A state's shares are as the DFT code divides it among the atoms, and another division would give other shares.", "zero_of_the_shifts": "The blank only adds HfO₂ to HfO₂, which should shift nothing, yet its vacuum step lies 0.26 ± 0.05 V from that of the stack with no layer, for an unknown cause. So the zero of these shifts is unsure by about that much, and those from the blank were mostly more negative than the measured ones. This layer's mean shift is negative from the blank and positive from the stack with no layer, so the calculation doesn't show which way it moves a threshold.", "threshold_shift_of_all_cells_V": {"mean": -0.056, "standard_error": 0.067, "cells": 123, "mean_from_the_stack_with_no_layer": 0.187}, "r2SCAN": {"vacuum_step_hafnia_less_silica_eV": -1.654, "slab_gap_eV": 3.374, "highest_filled_state_shares": {"O": 0.96, "Si": 0.0, "Hf": 0.04, "Sn": 0.0, "Y": 0.0}, "lowest_empty_state_shares": {"O": 0.58, "Si": 0.01, "Hf": 0.1, "Sn": 0.31, "Y": 0.01}, "threshold_shift_V": -0.175, "largest_force_left_eV_per_angstrom": 0.089, "dopants": {"Sn": {"effective_coordination_number": 4.65, "oxygen_bond_angstrom": 1.996, "share_of_its_oxygens_on_Si": 0.3, "share_of_its_oxygens_on_Hf": 0.74}, "Y": {"effective_coordination_number": 4.82, "oxygen_bond_angstrom": 2.253, "share_of_its_oxygens_on_Si": 0.3, "share_of_its_oxygens_on_Hf": 0.7}}, "Si_O_Si_bridges": 41, "oxygens_on_one_Si": 14, "O_O_bonds": 0}, "structure_from_the_learned_potentials": {"cell_angstrom": [10.5, 10.5, 29.0], "elements": "O O Si O O Si O O O O Si Si O Si O O Si Si Si O Si O O O Si Si O O O O Si Si O O O O Si O O O O O Si O Si Si O Si O O O O Si O O O O O O O O Si O Si Si Si O O Si O O O O O Hf O O O O O O Hf Hf Hf Hf O Hf Hf O O O O O O O Hf O Hf O O O O O O Hf O Hf Hf O O Hf O Hf O O O O O Hf Hf Hf O O Hf O O O Hf O O O Hf Hf O O Hf O O O O Hf Hf O O O O Sn Sn O Sn O O O Y O O Sn O Sn O O O O Sn O Y O", "tags": "10011100110111100111001010010100011010000001010000110001011001111111010121122121211112211111222221211221122211222122111111112222111221221211222211111111111111111111111", "positions_angstrom": [[0.194, 6.199, 10.177], [4.109, 6.675, 7.227], [1.584, 4.051, 7.75], [9.389, 8.689, 11.556], [7.168, 4.426, 10.834], [1.7, 5.637, 10.338], [2.352, 7.379, 5.474], [8.678, 5.124, 7.367], [6.611, 1.924, 10.732], [8.792, 3.152, 9.436], [1.629, 8.667, 6.194], [6.046, 10.156, 15.815], [1.441, 6.751, 13.164], [1.111, 9.499, 9.021], [7.327, 9.214, 15.583], [1.655, 8.47, 7.82], [7.398, 9.168, 8.283], [2.948, 8.43, 10.79], [9.111, 9.842, 10.473], [7.603, 6.819, 10.17], [3.836, 0.393, 6.052], [2.869, 3.189, 7.282], [2.387, 9.061, 14.926], [0.127, 3.354, 7.586], [5.146, 4.826, 12.585], [7.943, 5.652, 6.003], [7.91, 9.407, 5.183], [2.858, 6.816, 10.449], [6.96, 10.434, 7.363], [4.074, 1.516, 10.139], [5.672, 6.67, 7.647], [6.789, 10.482, 5.742], [5.194, 10.15, 5.502], [10.056, 9.861, 9.139], [0.503, 1.233, 16.408], [5.534, 3.272, 6.408], [2.174, 5.307, 13.092], [0.074, 8.82, 5.706], [6.182, 8.06, 8.342], [6.534, 6.389, 6.315], [7.602, 4.289, 5.131], [2.514, 9.981, 5.8], [3.943, 3.288, 6.052], [4.719, 3.407, 11.9], [9.007, 8.393, 5.909], [5.083, 1.912, 11.354], [3.984, 0.674, 7.657], [2.973, 6.073, 6.221], [8.116, 2.613, 7.034], [3.692, 1.853, 5.298], [1.75, 4.337, 14.312], [1.934, 4.48, 9.259], [9.042, 3.619, 7.882], [3.614, 4.779, 5.398], [7.008, 1.477, 5.098], [5.337, 5.928, 11.367], [8.846, 6.849, 5.356], [1.84, 4.708, 11.674], [3.787, 5.387, 13.424], [8.65, 8.45, 7.507], [5.913, 5.393, 8.615], [3.513, 0.372, 9.158], [9.267, 0.728, 11.263], [9.352, 1.512, 12.68], [7.841, 2.987, 10.753], [6.446, 5.692, 10.179], [4.845, 9.632, 14.844], [1.893, 0.418, 8.98], [7.038, 2.917, 5.868], [7.655, 9.685, 9.778], [1.665, 5.462, 6.972], [3.312, 8.838, 12.307], [0.477, 6.021, 23.896], [5.157, 9.772, 17.172], [8.604, 7.978, 16.497], [8.118, 7.763, 21.887], [5.397, 0.767, 22.082], [9.253, 6.006, 20.296], [8.162, 2.511, 23.842], [1.406, 3.978, 16.808], [0.472, 2.522, 23.901], [0.567, 9.923, 17.402], [3.687, 8.387, 16.408], [1.041, 2.486, 14.778], [3.096, 7.549, 19.677], [0.47, 9.524, 23.902], [6.87, 4.262, 23.469], [8.276, 4.213, 19.726], [9.422, 2.996, 15.312], [4.197, 5.955, 20.288], [9.676, 4.549, 18.185], [6.671, 3.064, 19.629], [8.118, 4.26, 21.884], [8.162, 9.508, 23.848], [5.397, 4.267, 22.079], [1.62, 7.773, 23.473], [0.147, 0.769, 22.085], [2.249, 1.471, 19.949], [2.868, 7.778, 21.886], [9.053, 6.017, 13.047], [6.596, 1.162, 15.93], [8.118, 0.759, 21.889], [5.397, 7.77, 22.081], [0.51, 0.733, 18.98], [0.57, 5.891, 17.541], [0.145, 7.772, 22.086], [4.282, 2.518, 22.368], [6.868, 7.763, 23.472], [4.78, 6.778, 15.871], [4.759, 4.621, 17.637], [1.618, 0.772, 23.476], [8.167, 6.007, 23.842], [9.533, 2.516, 22.37], [9.97, 7.678, 18.073], [5.721, 2.515, 23.896], [2.913, 9.524, 23.846], [4.134, 2.424, 20.235], [2.14, 6.682, 16.194], [5.046, 4.174, 19.592], [8.613, 1.169, 15.916], [0.2, 2.777, 17.987], [10.271, 9.036, 15.632], [10.006, 6.461, 15.708], [8.584, 0.769, 19.436], [2.868, 4.27, 21.883], [2.918, 6.022, 23.837], [2.915, 2.525, 23.845], [9.535, 6.016, 22.37], [3.963, 9.489, 20.218], [1.471, 3.125, 19.469], [2.228, 8.862, 17.866], [9.531, 9.519, 22.374], [6.866, 0.762, 23.473], [9.305, 9.488, 20.23], [5.724, 6.016, 23.893], [4.285, 6.019, 22.364], [4.436, 7.522, 18.225], [0.147, 4.267, 22.085], [6.727, 5.55, 19.245], [6.735, 0.24, 19.377], [1.622, 4.27, 23.471], [4.28, 9.519, 22.372], [5.72, 9.515, 23.9], [2.868, 0.776, 21.89], [8.7, 0.769, 13.944], [7.525, 6.198, 16.258], [5.989, 6.396, 17.547], [9.206, 6.769, 11.304], [6.238, 4.672, 13.744], [3.5, 10.372, 13.552], [9.372, 2.522, 20.238], [2.686, 1.43, 14.474], [1.676, 6.361, 19.058], [3.486, 4.966, 15.829], [3.85, 9.364, 9.759], [9.002, 10.12, 17.501], [0.925, 7.647, 14.797], [4.908, 0.841, 12.539], [8.569, 7.733, 19.71], [7.304, 7.951, 18.204], [8.728, 2.083, 17.825], [1.421, 8.858, 10.469], [0.376, 1.886, 13.056], [4.896, 0.21, 18.946], [8.6, 2.905, 12.213], [8.248, 4.851, 14.552], [3.217, 0.983, 18.301]]}, "structure_after_r2SCAN": {"cell_angstrom": [10.5, 10.5, 29.0], "elements": "O O Si O O Si O O O O Si Si O Si O O Si Si Si O Si O O O Si Si O O O O Si Si O O O O Si O O O O O Si O Si Si O Si O O O O Si O O O O O O O O Si O Si Si Si O O Si O O O O O Hf O O O O O O Hf Hf Hf Hf O Hf Hf O O O O O O O Hf O Hf O O O O O O Hf O Hf Hf O O Hf O Hf O O O O O Hf Hf Hf O O Hf O O O Hf O O O Hf Hf O O Hf O O O O Hf Hf O O O O Sn Sn O Sn O O O Y O O Sn O Sn O O O O Sn O Y O", "tags": "10011100110111100111001010010100011010000001010000110001011001111111010121122121211112211111222221211221122211222122111111112222111221221211222211111111111111111111111", "positions_angstrom": [[0.311, 6.158, 10.239], [4.109, 6.675, 7.227], [1.584, 4.051, 7.75], [9.41, 8.666, 11.55], [7.178, 4.35, 10.819], [1.818, 5.59, 10.337], [2.352, 7.379, 5.474], [8.678, 5.124, 7.367], [6.716, 1.839, 10.722], [8.844, 3.144, 9.434], [1.629, 8.667, 6.194], [6.284, 10.003, 15.744], [1.667, 6.64, 13.12], [1.159, 9.47, 9.05], [7.551, 9.048, 15.493], [1.655, 8.47, 7.82], [7.398, 9.168, 8.283], [3.041, 8.372, 10.743], [9.141, 9.812, 10.459], [7.712, 6.726, 10.126], [3.836, 0.393, 6.052], [2.869, 3.189, 7.282], [2.596, 8.935, 14.899], [0.127, 3.354, 7.586], [5.323, 4.749, 12.554], [7.943, 5.652, 6.003], [7.91, 9.407, 5.183], [2.97, 6.771, 10.372], [6.96, 10.434, 7.363], [4.158, 1.472, 10.143], [5.672, 6.67, 7.647], [6.789, 10.482, 5.742], [5.194, 10.15, 5.502], [10.101, 9.798, 9.148], [0.711, 1.104, 16.327], [5.534, 3.272, 6.408], [2.386, 5.192, 13.065], [0.074, 8.82, 5.706], [6.182, 8.06, 8.342], [6.534, 6.389, 6.315], [7.602, 4.289, 5.131], [2.514, 9.981, 5.8], [3.943, 3.288, 6.052], [4.854, 3.327, 11.91], [9.007, 8.393, 5.909], [5.193, 1.837, 11.341], [3.984, 0.674, 7.657], [2.973, 6.073, 6.221], [8.116, 2.613, 7.034], [3.692, 1.853, 5.298], [1.942, 4.217, 14.272], [1.968, 4.44, 9.249], [9.042, 3.619, 7.882], [3.614, 4.779, 5.398], [7.008, 1.477, 5.098], [5.431, 5.896, 11.368], [8.846, 6.849, 5.356], [2.064, 4.63, 11.634], [3.986, 5.271, 13.442], [8.65, 8.45, 7.507], [5.913, 5.393, 8.615], [3.553, 0.351, 9.162], [9.344, 0.71, 11.216], [9.49, 1.483, 12.627], [7.908, 2.937, 10.747], [6.509, 5.648, 10.156], [5.057, 9.517, 14.786], [1.93, 0.396, 9.047], [7.038, 2.917, 5.868], [7.681, 9.671, 9.778], [1.665, 5.462, 6.972], [3.45, 8.734, 12.259], [0.764, 5.886, 23.816], [5.43, 9.589, 17.111], [8.84, 7.844, 16.422], [8.404, 7.627, 21.807], [5.684, 0.632, 22.002], [9.529, 5.881, 20.215], [8.448, 2.375, 23.761], [1.672, 3.856, 16.774], [0.758, 2.386, 23.821], [0.823, 9.778, 17.32], [3.931, 8.231, 16.341], [1.206, 2.381, 14.694], [3.374, 7.408, 19.61], [0.757, 9.388, 23.822], [7.156, 4.126, 23.388], [8.555, 4.075, 19.656], [9.638, 2.89, 15.273], [4.491, 5.821, 20.209], [9.96, 4.406, 18.135], [6.957, 2.908, 19.576], [8.404, 4.124, 21.803], [8.448, 9.372, 23.767], [5.683, 4.131, 21.998], [1.906, 7.637, 23.393], [0.434, 0.634, 22.005], [2.551, 1.298, 19.847], [3.154, 7.643, 21.806], [9.253, 6.027, 13.051], [6.83, 1.008, 15.899], [8.404, 0.623, 21.809], [5.683, 7.635, 22.0], [0.805, 0.58, 18.89], [0.827, 5.757, 17.49], [0.431, 7.636, 22.006], [4.568, 2.382, 22.288], [7.154, 7.627, 23.391], [5.02, 6.631, 15.811], [5.025, 4.461, 17.572], [1.904, 0.636, 23.396], [8.453, 5.871, 23.762], [9.819, 2.381, 22.29], [10.237, 7.562, 18.002], [6.007, 2.38, 23.816], [3.2, 9.388, 23.766], [4.425, 2.279, 20.156], [2.385, 6.553, 16.142], [5.329, 4.024, 19.521], [8.854, 1.046, 15.888], [0.476, 2.633, 17.934], [10.493, 8.905, 15.562], [10.255, 6.322, 15.666], [8.832, 0.64, 19.379], [3.155, 4.134, 21.802], [3.205, 5.886, 23.757], [3.202, 2.39, 23.764], [9.821, 5.88, 22.289], [4.229, 9.37, 20.13], [1.778, 2.955, 19.394], [2.499, 8.748, 17.82], [9.817, 9.383, 22.293], [7.153, 0.626, 23.393], [9.594, 9.354, 20.152], [6.011, 5.88, 23.812], [4.572, 5.883, 22.284], [4.696, 7.367, 18.153], [0.433, 4.131, 22.004], [7.009, 5.392, 19.152], [7.006, 0.031, 19.319], [1.909, 4.134, 23.391], [4.567, 9.384, 22.291], [6.006, 9.38, 23.819], [3.154, 0.64, 21.809], [8.916, 0.692, 13.904], [7.77, 6.057, 16.19], [6.24, 6.248, 17.478], [9.29, 6.748, 11.288], [6.449, 4.595, 13.679], [3.684, 10.234, 13.513], [9.668, 2.389, 20.156], [2.808, 1.272, 14.378], [1.944, 6.242, 18.992], [3.721, 4.801, 15.789], [3.908, 9.334, 9.717], [9.248, 9.993, 17.439], [1.151, 7.506, 14.752], [5.05, 0.749, 12.514], [8.854, 7.607, 19.626], [7.57, 7.802, 18.135], [8.979, 1.962, 17.778], [1.5, 8.802, 10.483], [0.516, 1.891, 12.948], [5.178, 0.074, 18.852], [8.685, 2.87, 12.207], [8.458, 4.73, 14.461], [3.531, 0.883, 18.177]]}, "run_times": ["melt and quench of 2 cells with the learned potential PET-MAD, 64 runs (167 atoms): 2,192 to 5,399 s each on 4 vCPUs (AMD EPYC, Intel Xeon).", "r²SCAN relaxation, 127 runs (167 atoms): 117 to 1,279 s each on 16 vCPUs (AMD EPYC, Intel Xeon).", "HSE06 single point, 4 runs (167 atoms): 496 to 995 s each on 16 vCPUs (AMD EPYC, Intel Xeon)."]}